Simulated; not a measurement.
{"material": "amorphous Zr₀.₇Y₀.₃O₁.₈₅ on Ge", "family": "amorphous insulators on silicon, germanium and other cubic channels", "design": {"channel": "Ge", "host": "Zr", "guest": "Y", "share": 0.3, "nitrogen": 0}, "what": "one periodic stack of amorphous Zr₀.₇Y₀.₃O₁.₈₅ and Ge(001), with two interfaces", "formula": "Y12Zr28Ge88O90", "method": "A stack is periodic, with two abrupt interfaces on Ge(001), and has no native oxide, interlayer, hydrogen or fixed charge. The insulator has just enough extra anions to take the electrons of the faces' cut bonds. The insulator was melted and quenched between the faces by the learned potential PET-MAD, with every mass set to 25 u, under restraints that keep the channel whole, its back bonds free of anions, the anions apart and the film unpolarised. Then r²SCAN relaxed it for up to about eight steps at one k-point, with the channel's inner planes held, and lined up the two sides by the potentials at their atoms. The insulator's edges are medians over 6 cells of the glass alone, which PET-MAD quenched and r²SCAN relaxed. They are from PBE0 with 1/ε∞ of exact exchange, in one snapshot of PET-MAD's zero-point and 300 K vibrations. The channel's edges are HSE06's at r²SCAN's lattice, with the valence edge raised as spin–orbit coupling raises r²SCAN's. The code is our DFT code, but for the channel's lattice and spin–orbit shift and the glass's ε∞, which are VASP's.", "check_against_measurements": {"summary": "This method failed its check, against internal photoemission from one group on 12 channels and photoemission from seven groups on silicon. Between channels, a change in the insulator's conduction edge over the channel's valence edge was 0.68 eV off (root mean square), where 0.5 was allowed and predicting no change gives 0.70. A change of insulator was 0.69 eV off for electrons, against 0.64, and 0.87 for holes, against 0.92. Without silica, both were about twice as far off as predicting no change. Against internal photoemission, the conduction edges of insulators other than silica lay 0.5 eV too low on silicon, on average, and 0.5 eV too high on germanium. Barriers for holes were 0.7 eV too high on average, and Al₂O₃'s and HfO₂'s on silicon 0.9 to 2.3 eV too high. Nine of the alloy channels weren't compared, SiGe among them. The channel's gap, which the barrier for electrons subtracts, is unchecked, as are the density, the permittivity and the bonds.", "properties": {}}, "caveats": ["The potential feels no long-range field, and it sets where the ions near the interface end up, and so the interface's dipole. Melting eight pairs again in r²SCAN moved their mean barriers by up to 0.7 eV, and the standard errors leave that out.", "A stack has a gap if r²SCAN gives it over 0.3 eV at its one k-point. The others are averaged in, and the mean is unsound if they are the majority.", "By our own rule, a cell is partly crystallised if its cations' strongest Bragg peak is over half a perfect crystal's. Glassy ones have 0.15 to 0.4 of it, and some lie between.", "The hybrid's gaps of these glasses can miss those of real films by about 2 eV either way. Silica's is 9.9 eV against a measured 8.9 (Afanas'ev and Stesmans, 2000)."], "this_stack": {"electron_barrier_ev": 2.404, "hole_barrier_ev": 2.756, "r2scan_gap_at_one_k_point_ev": 0.714}, "mean_of_all_stacks": {"electron_barrier_ev": 2.369, "hole_barrier_ev": 2.79, "percent_with_a_gap": 100.0}, "partly_crystallised": false, "strongest_bragg_peak_of_the_cations": 0.239, "mean_atom_of_the_channel_faces": {"bonds_to_insulator_anions": 2.062, "bonds_to_insulator_cations": 0.0, "bonds_along_the_face": 0.0, "share_with_under_four_bonds": 0.0}, "largest_force_left_ev_angstrom": 0.084, "quench_ps": 13.8, "structure_from_learned_potential": {"lattice_angstrom": [[11.361, 0.0, 0.0], [0.0, 11.361, 0.0], [0.0, 0.0, 30.319]], "sites_fractional": [["Ge", 0.0266, 0.0452, 0.465], ["Ge", 0.2449, 0.2283, 0.4699], ["Ge", 0.9795, 0.493, 0.4684], ["Ge", 0.2917, 0.766, 0.4802], ["Ge", 0.4895, 0.9873, 0.4684], ["Ge", 0.7542, 0.3024, 0.4798], ["Ge", 0.5258, 0.534, 0.468], ["Ge", 0.7416, 0.7398, 0.4761], ["Ge", 0.128, 0.3766, 0.426], ["Ge", 0.3759, 0.1208, 0.4201], ["Ge", 0.1349, 0.8757, 0.4306], ["Ge", 0.3807, 0.6378, 0.4229], ["Ge", 0.6272, 0.3863, 0.4219], ["Ge", 0.8725, 0.1521, 0.4254], ["Ge", 0.6363, 0.8787, 0.4252], ["Ge", 0.8726, 0.6333, 0.4226], ["Ge", 0.0044, 0.2591, 0.3753], ["Ge", 0.2487, 0.9951, 0.3759], ["Ge", 0.0065, 0.7559, 0.3787], ["Ge", 0.2531, 0.5041, 0.3784], ["Ge", 0.5027, 0.2528, 0.3765], ["Ge", 0.7563, 0.0091, 0.3783], ["Ge", 0.5076, 0.7582, 0.3757], ["Ge", 0.7534, 0.5056, 0.3745], ["Ge", 0.125, 0.125, 0.3279], ["Ge", 0.375, 0.375, 0.3279], ["Ge", 0.125, 0.625, 0.3279], ["Ge", 0.375, 0.875, 0.3279], ["Ge", 0.625, 0.125, 0.3279], ["Ge", 0.875, 0.375, 0.3279], ["Ge", 0.625, 0.625, 0.3279], ["Ge", 0.875, 0.875, 0.3279], ["Ge", 0.0, 0.0, 0.281], ["Ge", 0.25, 0.25, 0.281], ["Ge", 0.0, 0.5, 0.281], ["Ge", 0.25, 0.75, 0.281], ["Ge", 0.5, 0.0, 0.281], ["Ge", 0.75, 0.25, 0.281], ["Ge", 0.5, 0.5, 0.281], ["Ge", 0.75, 0.75, 0.281], ["Ge", 0.125, 0.375, 0.2342], ["Ge", 0.375, 0.125, 0.2342], ["Ge", 0.125, 0.875, 0.2342], ["Ge", 0.375, 0.625, 0.2342], ["Ge", 0.625, 0.375, 0.2342], ["Ge", 0.875, 0.125, 0.2342], ["Ge", 0.625, 0.875, 0.2342], ["Ge", 0.875, 0.625, 0.2342], ["Ge", 0.0, 0.25, 0.1874], ["Ge", 0.25, 0.0, 0.1874], ["Ge", 0.0, 0.75, 0.1874], ["Ge", 0.25, 0.5, 0.1874], ["Ge", 0.5, 0.25, 0.1874], ["Ge", 0.75, 0.0, 0.1874], ["Ge", 0.5, 0.75, 0.1874], ["Ge", 0.75, 0.5, 0.1874], ["Ge", 0.125, 0.125, 0.1405], ["Ge", 0.375, 0.375, 0.1405], ["Ge", 0.125, 0.625, 0.1405], ["Ge", 0.375, 0.875, 0.1405], ["Ge", 0.625, 0.125, 0.1405], ["Ge", 0.875, 0.375, 0.1405], ["Ge", 0.625, 0.625, 0.1405], ["Ge", 0.875, 0.875, 0.1405], ["Ge", 0.002, 0.0028, 0.0945], ["Ge", 0.2518, 0.2487, 0.093], ["Ge", 0.0075, 0.4943, 0.0923], ["Ge", 0.2531, 0.7451, 0.0925], ["Ge", 0.5083, 0.9954, 0.0928], ["Ge", 0.7509, 0.2478, 0.0936], ["Ge", 0.4993, 0.5018, 0.0931], ["Ge", 0.7466, 0.7524, 0.0949], ["Ge", 0.1319, 0.369, 0.0429], ["Ge", 0.3838, 0.1232, 0.0494], ["Ge", 0.1321, 0.8806, 0.0498], ["Ge", 0.379, 0.6224, 0.0427], ["Ge", 0.6284, 0.3765, 0.0486], ["Ge", 0.8776, 0.1252, 0.0477], ["Ge", 0.6294, 0.8701, 0.0433], ["Ge", 0.8778, 0.629, 0.0533], ["Ge", 0.0043, 0.2375, 0.9986], ["Ge", 0.2854, 0.9754, 0.0046], ["Ge", 0.988, 0.768, 0.0096], ["Ge", 0.2789, 0.4722, 0.9951], ["Ge", 0.4954, 0.2595, 0.0029], ["Ge", 0.7832, 0.9769, 0.0003], ["Ge", 0.505, 0.7476, 0.9941], ["Ge", 0.7406, 0.5229, 0.007], ["O", 0.5694, 0.8876, 0.6164], ["O", 0.6903, 0.6941, 0.7901], ["O", 0.2571, 0.2769, 0.8996], ["Zr", 0.8929, 0.666, 0.8574], ["Zr", 0.0592, 0.5928, 0.7592], ["Y", 0.1752, 0.4084, 0.8528], ["Zr", 0.3587, 0.6725, 0.6963], ["O", 0.5358, 0.0591, 0.5178], ["O", 0.5517, 0.6648, 0.6948], ["O", 0.8015, 0.7928, 0.525], ["Zr", 0.6496, 0.6017, 0.9167], ["Y", 0.3845, 0.1059, 0.8148], ["O", 0.1334, 0.7433, 0.8053], ["Y", 0.872, 0.9259, 0.8986], ["O", 0.2275, 0.5394, 0.5941], ["O", 0.507, 0.7309, 0.9335], ["O", 0.17, 0.4671, 0.7822], ["Zr", 0.7337, 0.9414, 0.6549], ["Y", 0.6069, 0.8162, 0.8417], ["O", 0.9195, 0.6742, 0.7126], ["O", 0.1609, 0.7025, 0.7186], ["O", 0.5461, 0.9632, 0.8977], ["O", 0.3589, 0.8376, 0.7282], ["O", 0.983, 0.2098, 0.7757], ["O", 0.5603, 0.6207, 0.8562], ["Zr", 0.3048, 0.7802, 0.7913], ["O", 0.0729, 0.6687, 0.9795], ["O", 0.0174, 0.0237, 0.8614], ["O", 0.8889, 0.8352, 0.8284], ["O", 0.5471, 0.2187, 0.9499], ["O", 0.4178, 0.4004, 0.5971], ["O", 0.7843, 0.3444, 0.798], ["Zr", 0.1995, 0.0271, 0.6137], ["O", 0.4553, 0.4775, 0.5168], ["Y", 0.7822, 0.4463, 0.5753], ["Y", 0.3693, 0.4341, 0.7643], ["O", 0.7512, 0.0348, 0.9475], ["O", 0.687, 0.8749, 0.7268], ["O", 0.0296, 0.0265, 0.597], ["O", 0.0648, 0.3913, 0.6448], ["O", 0.2612, 0.0121, 0.9493], ["O", 0.1728, 0.9139, 0.6687], ["Zr", 0.9477, 0.0766, 0.7278], ["Zr", 0.6774, 0.5055, 0.8041], ["O", 0.9431, 0.5489, 0.586], ["Y", 0.9852, 0.2173, 0.6186], ["O", 0.5041, 0.2051, 0.865], ["O", 0.5431, 0.4166, 0.7869], ["O", 0.0151, 0.9154, 0.7513], ["Zr", 0.6396, 0.1192, 0.8992], ["Zr", 0.4802, 0.3005, 0.5478], ["Y", 0.1506, 0.1187, 0.903], ["O", 0.378, 0.3497, 0.9801], ["O", 0.3254, 0.2907, 0.7031], ["O", 0.4074, 0.8689, 0.4936], ["O", 0.8932, 0.8703, 0.978], ["O", 0.131, 0.1071, 0.718], ["O", 0.0463, 0.6972, 0.636], ["O", 0.2534, 0.5191, 0.9406], ["O", 0.2978, 0.0159, 0.8695], ["Zr", 0.0917, 0.6401, 0.5659], ["Zr", 0.3913, 0.5753, 0.5723], ["O", 0.2794, 0.7549, 0.9193], ["O", 0.0551, 0.8055, 0.555], ["Zr", 0.1306, 0.6587, 0.9168], ["O", 0.0022, 0.5348, 0.8908], ["O", 0.7283, 0.5167, 0.7392], ["O", 0.9273, 0.59, 0.8012], ["Zr", 0.3903, 0.6116, 0.8856], ["O", 0.246, 0.9592, 0.786], ["Zr", 0.7278, 0.6896, 0.7238], ["O", 0.9373, 0.3412, 0.9642], ["Zr", 0.8818, 0.392, 0.9052], ["Zr", 0.0341, 0.8087, 0.6862], ["Y", 0.8316, 0.3578, 0.7242], ["O", 0.9272, 0.0159, 0.5074], ["O", 0.4049, 0.8818, 0.9851], ["O", 0.8563, 0.2868, 0.5801], ["O", 0.7498, 0.7528, 0.893], ["O", 0.0657, 0.5671, 0.5068], ["O", 0.1351, 0.1342, 0.4928], ["Zr", 0.4807, 0.0061, 0.5781], ["Zr", 0.6293, 0.0226, 0.7502], ["O", 0.2696, 0.2616, 0.7978], ["O", 0.7637, 0.2673, 0.8859], ["O", 0.9023, 0.9451, 0.68], ["O", 0.4046, 0.7885, 0.8479], ["O", 0.8106, 0.4593, 0.6546], ["O", 0.635, 0.6291, 0.4924], ["Zr", 0.5821, 0.7098, 0.6304], ["O", 0.3585, 0.0411, 0.6571], ["O", 0.7722, 0.4939, 0.9506], ["O", 0.7435, 0.7552, 0.6556], ["O", 0.788, 0.0985, 0.7667], ["O", 0.443, 0.0896, 0.7404], ["O", 0.5057, 0.4899, 0.9227], ["O", 0.3381, 0.257, 0.5153], ["O", 0.3743, 0.6326, 0.7662], ["Zr", 0.3782, 0.9033, 0.9107], ["O", 0.1917, 0.1996, 0.6178], ["O", 0.6528, 0.3211, 0.5266], ["O", 0.9944, 0.2904, 0.8655], ["O", 0.2859, 0.6876, 0.5315], ["O", 0.7652, 0.0548, 0.8577], ["O", 0.6389, 0.6349, 0.9881], ["O", 0.4996, 0.1735, 0.598], ["Y", 0.4679, 0.181, 0.6744], ["O", 0.3099, 0.5105, 0.6943], ["Zr", 0.0486, 0.897, 0.814], ["Zr", 0.4248, 0.3306, 0.9037], ["Y", 0.2533, 0.3812, 0.6396], ["O", 0.7704, 0.5235, 0.8684], ["O", 0.9981, 0.4503, 0.7231], ["Zr", 0.2796, 0.9975, 0.7173], ["O", 0.0583, 0.1266, 0.9652], ["O", 0.5478, 0.9735, 0.805], ["O", 0.8578, 0.4176, 0.4981], ["O", 0.5829, 0.5837, 0.5872], ["O", 0.2234, 0.598, 0.8618], ["O", 0.7894, 0.979, 0.5969], ["O", 0.3166, 0.9751, 0.5696], ["O", 0.0107, 0.7758, 0.8943], ["Y", 0.1428, 0.2878, 0.7436], ["Zr", 0.916, 0.9127, 0.5573], ["O", 0.9041, 0.2035, 0.6853], ["Zr", 0.8572, 0.2028, 0.8269], ["Zr", 0.9651, 0.5342, 0.6545], ["O", 0.6391, 0.0814, 0.6838], ["O", 0.3746, 0.4422, 0.8549], ["O", 0.3987, 0.6913, 0.6282]]}, "structure_after_r2scan": {"lattice_angstrom": [[11.361, 0.0, 0.0], [0.0, 11.361, 0.0], [0.0, 0.0, 30.319]], "sites_fractional": [["Ge", 0.0189, 0.0367, 0.462], ["Ge", 0.2341, 0.2225, 0.4657], ["Ge", 0.9727, 0.487, 0.4659], ["Ge", 0.294, 0.7665, 0.4776], ["Ge", 0.484, 0.9913, 0.4643], ["Ge", 0.7484, 0.2958, 0.4756], ["Ge", 0.5199, 0.5265, 0.4646], ["Ge", 0.7346, 0.7322, 0.4725], ["Ge", 0.1226, 0.3748, 0.4246], ["Ge", 0.368, 0.1194, 0.417], ["Ge", 0.131, 0.8714, 0.4302], ["Ge", 0.3784, 0.6362, 0.4211], ["Ge", 0.6218, 0.3813, 0.4195], ["Ge", 0.8693, 0.146, 0.4233], ["Ge", 0.6326, 0.8781, 0.4245], ["Ge", 0.8691, 0.629, 0.4211], ["Ge", 0.0012, 0.2562, 0.3741], ["Ge", 0.2436, 0.9901, 0.3743], ["Ge", 0.0039, 0.7519, 0.3774], ["Ge", 0.2501, 0.5025, 0.377], ["Ge", 0.4991, 0.2491, 0.3745], ["Ge", 0.7532, 0.0057, 0.3766], ["Ge", 0.5059, 0.7568, 0.3746], ["Ge", 0.7505, 0.5021, 0.3733], ["Ge", 0.125, 0.125, 0.3279], ["Ge", 0.375, 0.375, 0.3279], ["Ge", 0.125, 0.625, 0.3279], ["Ge", 0.375, 0.875, 0.3279], ["Ge", 0.625, 0.125, 0.3279], ["Ge", 0.875, 0.375, 0.3279], ["Ge", 0.625, 0.625, 0.3279], ["Ge", 0.875, 0.875, 0.3279], ["Ge", 0.0, 0.0, 0.281], ["Ge", 0.25, 0.25, 0.281], ["Ge", 0.0, 0.5, 0.281], ["Ge", 0.25, 0.75, 0.281], ["Ge", 0.5, 0.0, 0.281], ["Ge", 0.75, 0.25, 0.281], ["Ge", 0.5, 0.5, 0.281], ["Ge", 0.75, 0.75, 0.281], ["Ge", 0.125, 0.375, 0.2342], ["Ge", 0.375, 0.125, 0.2342], ["Ge", 0.125, 0.875, 0.2342], ["Ge", 0.375, 0.625, 0.2342], ["Ge", 0.625, 0.375, 0.2342], ["Ge", 0.875, 0.125, 0.2342], ["Ge", 0.625, 0.875, 0.2342], ["Ge", 0.875, 0.625, 0.2342], ["Ge", 0.0, 0.25, 0.1874], ["Ge", 0.25, 0.0, 0.1874], ["Ge", 0.0, 0.75, 0.1874], ["Ge", 0.25, 0.5, 0.1874], ["Ge", 0.5, 0.25, 0.1874], ["Ge", 0.75, 0.0, 0.1874], ["Ge", 0.5, 0.75, 0.1874], ["Ge", 0.75, 0.5, 0.1874], ["Ge", 0.125, 0.125, 0.1405], ["Ge", 0.375, 0.375, 0.1405], ["Ge", 0.125, 0.625, 0.1405], ["Ge", 0.375, 0.875, 0.1405], ["Ge", 0.625, 0.125, 0.1405], ["Ge", 0.875, 0.375, 0.1405], ["Ge", 0.625, 0.625, 0.1405], ["Ge", 0.875, 0.875, 0.1405], ["Ge", 0.0014, 0.0022, 0.0941], ["Ge", 0.2501, 0.2492, 0.0926], ["Ge", 0.0057, 0.4944, 0.0923], ["Ge", 0.252, 0.7441, 0.0919], ["Ge", 0.5077, 0.9944, 0.0927], ["Ge", 0.7491, 0.2475, 0.0933], ["Ge", 0.4989, 0.5005, 0.0928], ["Ge", 0.7452, 0.7512, 0.0946], ["Ge", 0.1251, 0.3662, 0.0416], ["Ge", 0.3796, 0.1194, 0.0486], ["Ge", 0.128, 0.8775, 0.048], ["Ge", 0.3751, 0.6175, 0.0416], ["Ge", 0.6244, 0.3735, 0.0465], ["Ge", 0.8723, 0.1208, 0.0466], ["Ge", 0.6235, 0.8645, 0.0419], ["Ge", 0.873, 0.6252, 0.0519], ["Ge", 0.9982, 0.2323, 0.9978], ["Ge", 0.2818, 0.9721, 0.0031], ["Ge", 0.9824, 0.7639, 0.0083], ["Ge", 0.273, 0.4676, 0.9945], ["Ge", 0.4874, 0.2562, 0.0016], ["Ge", 0.7767, 0.9713, 0.999], ["Ge", 0.4973, 0.7406, 0.9925], ["Ge", 0.7338, 0.5218, 0.0052], ["O", 0.5498, 0.8756, 0.6114], ["O", 0.6694, 0.6824, 0.7871], ["O", 0.2405, 0.2647, 0.8972], ["Zr", 0.876, 0.6539, 0.8553], ["Zr", 0.0404, 0.5819, 0.7571], ["Y", 0.1599, 0.3936, 0.8493], ["Zr", 0.3451, 0.6611, 0.6934], ["O", 0.5214, 0.0696, 0.5136], ["O", 0.5341, 0.6523, 0.6916], ["O", 0.7936, 0.784, 0.5215], ["Zr", 0.6344, 0.5892, 0.9146], ["Y", 0.3666, 0.0939, 0.8129], ["O", 0.1157, 0.7308, 0.8037], ["Y", 0.8554, 0.9126, 0.8962], ["O", 0.213, 0.5277, 0.5879], ["O", 0.4907, 0.7182, 0.9317], ["O", 0.1512, 0.4556, 0.779], ["Zr", 0.7135, 0.9296, 0.6514], ["Y", 0.5884, 0.8032, 0.8387], ["O", 0.8983, 0.6619, 0.7098], ["O", 0.1375, 0.6942, 0.7176], ["O", 0.5317, 0.951, 0.8947], ["O", 0.3382, 0.8253, 0.7252], ["O", 0.9591, 0.2032, 0.7718], ["O", 0.544, 0.6069, 0.8538], ["Zr", 0.2869, 0.7671, 0.789], ["O", 0.0623, 0.6621, 0.9774], ["O", 0.0029, 0.0099, 0.8605], ["O", 0.8738, 0.8232, 0.8263], ["O", 0.5335, 0.2094, 0.9485], ["O", 0.4035, 0.3852, 0.5916], ["O", 0.7622, 0.3336, 0.7967], ["Zr", 0.1822, 0.0176, 0.6115], ["O", 0.4487, 0.4648, 0.512], ["Y", 0.7656, 0.4367, 0.5729], ["Y", 0.3493, 0.4211, 0.7597], ["O", 0.7391, 0.024, 0.9457], ["O", 0.6659, 0.8635, 0.7234], ["O", 0.0119, 0.0206, 0.5941], ["O", 0.0479, 0.3838, 0.6417], ["O", 0.2568, 0.0075, 0.9477], ["O", 0.1503, 0.903, 0.666], ["Zr", 0.9251, 0.0655, 0.7252], ["Zr", 0.6562, 0.4944, 0.8018], ["O", 0.9219, 0.5417, 0.5844], ["Y", 0.9679, 0.2099, 0.6163], ["O", 0.4868, 0.1924, 0.8636], ["O", 0.5237, 0.4055, 0.7819], ["O", 0.9953, 0.9059, 0.7492], ["Zr", 0.6243, 0.108, 0.8977], ["Zr", 0.4708, 0.2828, 0.543], ["Y", 0.137, 0.1057, 0.9023], ["O", 0.367, 0.3425, 0.9786], ["O", 0.3063, 0.2817, 0.6995], ["O", 0.4067, 0.873, 0.492], ["O", 0.8859, 0.8646, 0.9765], ["O", 0.1097, 0.0964, 0.7153], ["O", 0.0293, 0.6825, 0.6349], ["O", 0.2467, 0.514, 0.9398], ["O", 0.2812, 0.003, 0.8673], ["Zr", 0.0714, 0.629, 0.5662], ["Zr", 0.3794, 0.5606, 0.5673], ["O", 0.2609, 0.7471, 0.9157], ["O", 0.0432, 0.7962, 0.5541], ["Zr", 0.1143, 0.6465, 0.9143], ["O", 0.9867, 0.5224, 0.8885], ["O", 0.7111, 0.5047, 0.7369], ["O", 0.9081, 0.5789, 0.7988], ["Zr", 0.3741, 0.5983, 0.8845], ["O", 0.2258, 0.9452, 0.7842], ["Zr", 0.7078, 0.6778, 0.7211], ["O", 0.9282, 0.3285, 0.9609], ["Zr", 0.8668, 0.3809, 0.9033], ["Zr", 0.0138, 0.7975, 0.6844], ["Y", 0.8137, 0.3429, 0.7242], ["O", 0.9182, 0.0039, 0.5036], ["O", 0.3968, 0.8737, 0.9824], ["O", 0.8448, 0.2789, 0.5752], ["O", 0.7325, 0.7416, 0.8897], ["O", 0.0528, 0.5608, 0.5058], ["O", 0.1256, 0.1282, 0.4887], ["Zr", 0.4633, 0.9922, 0.5712], ["Zr", 0.6068, 0.011, 0.7468], ["O", 0.2503, 0.2512, 0.7947], ["O", 0.7472, 0.2561, 0.8844], ["O", 0.8816, 0.9343, 0.6772], ["O", 0.3884, 0.7738, 0.845], ["O", 0.7894, 0.4451, 0.6513], ["O", 0.6298, 0.6204, 0.4883], ["Zr", 0.5639, 0.6983, 0.6265], ["O", 0.3337, 0.0295, 0.6554], ["O", 0.7618, 0.4866, 0.9489], ["O", 0.7239, 0.7441, 0.6523], ["O", 0.7647, 0.09, 0.7627], ["O", 0.4204, 0.0771, 0.7375], ["O", 0.4947, 0.476, 0.9208], ["O", 0.3256, 0.251, 0.5113], ["O", 0.3559, 0.6203, 0.7627], ["Zr", 0.3641, 0.8918, 0.9089], ["O", 0.175, 0.1904, 0.615], ["O", 0.6445, 0.3092, 0.5214], ["O", 0.9757, 0.2808, 0.8616], ["O", 0.2925, 0.6821, 0.5266], ["O", 0.7487, 0.0442, 0.8552], ["O", 0.633, 0.6331, 0.985], ["O", 0.4799, 0.1563, 0.5941], ["Y", 0.446, 0.1678, 0.6707], ["O", 0.2868, 0.5024, 0.6903], ["Zr", 0.0337, 0.8863, 0.8119], ["Zr", 0.4089, 0.3179, 0.9026], ["Y", 0.2366, 0.373, 0.6354], ["O", 0.7536, 0.5111, 0.8662], ["O", 0.9787, 0.439, 0.7203], ["Zr", 0.2572, 0.9847, 0.7154], ["O", 0.0564, 0.1197, 0.9662], ["O", 0.527, 0.9606, 0.8018], ["O", 0.85, 0.4103, 0.4934], ["O", 0.5683, 0.5738, 0.5827], ["O", 0.2077, 0.5833, 0.86], ["O", 0.7723, 0.9655, 0.5937], ["O", 0.2977, 0.9677, 0.5663], ["O", 0.993, 0.762, 0.8924], ["Y", 0.1221, 0.2769, 0.7399], ["Zr", 0.9045, 0.9051, 0.555], ["O", 0.8852, 0.1937, 0.6825], ["Zr", 0.8376, 0.1933, 0.8251], ["Zr", 0.9426, 0.5223, 0.6537], ["O", 0.6172, 0.0687, 0.6802], ["O", 0.3601, 0.4291, 0.8539], ["O", 0.3828, 0.6748, 0.6248]]}, "definitions": "The barrier for holes is the channel's valence edge less the insulator's, and that for electrons is the insulator's conduction edge less the channel's. By our own rule, the glass's valence edge passes over one filled level for every 20 anions, which in oxides usually puts it 0.2 to 0.7 eV under the highest, and with nitrogen can put it further. Its conduction edge passes over up to as many empty levels that are spread over fewer than ten atoms.", "run_times": ["r²SCAN and HSE06 on the channel's crystal in our DFT code (8 atoms): 44 s on 16 vCPUs (Intel Xeon).", "melt, quench and vibrations of the glass with PET-MAD, 6 runs (97 atoms): 1,928 to 1,986 s each on 4 vCPUs (AMD EPYC).", "r²SCAN relaxation of the glass in our DFT code, 6 runs (97 atoms): 87 to 364 s each on 16 vCPUs (AMD EPYC, Intel Xeon).", "levels of the glass in our DFT code, once with HSE06 and twice with dielectric-dependent PBE0, 6 runs (97 atoms): 186 to 723 s each on 16 vCPUs (AMD EPYC, Intel Xeon).", "melt and quench of the insulator on the channel with PET-MAD, 10 runs (218 atoms): 545 to 1,784 s each on 16 vCPUs (AMD EPYC, Intel Xeon).", "r²SCAN relaxation of the stack in our DFT code, 10 runs (218 atoms): 170 to 434 s each on 16 vCPUs (AMD EPYC, Intel Xeon)."]}